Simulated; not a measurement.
{"formula": "Y4SnSe2", "space_group": "Cmcm", "property": "Mössbauer parameters", "of": {"nucleus": "119Sn"}, "method": {"name": "r²SCAN+rVV10", "program": "dft", "known_error": "In our tests its isomer shifts missed 27 measured ones by 0.12 mm/s on average, and its splittings were typically a quarter off, and too large for tin(II)."}, "notes": ["The parameters are for atoms at rest. Velocities are for the γ ray of 23.87 keV. The splitting has the sign of eQVzz, for the excited level's tabulated quadrupole moment Q of −132 mb (Stone, IAEA, INDC(NDS)-0833, 2021).", "The hyperfine field rests on the calculated magnetic order, leaves out its orbital and dipolar parts, and isn't given as a value. At Sb in Pd₂MnSb it was 15% too large (Phys. Rev. C 13, OSTI 7362589).", "The isomer shift is against CaSnO₃ or SnO₂, from the density at the nucleus by a straight line that is fitted to the measured shifts of 27 sites. How well it ranks similar crystals hasn't been tested.", "Spin–orbit coupling is left out, which can move the gradients at and beside Sn. In our tests it moved some heavy elements' by next to nothing, and Bi's in Bi₂Se₃ by over half.", "The gradients are those of the magnetic state, whose order, uneven filling of the orbitals or slight distortion can give a site a gradient or an asymmetry that the structure's symmetry forbids."], "caution": "The crystal's structure or ground state is in some doubt; see the notes after the results.", "structure": {"cell": {"a": 4.164, "b": 13.173, "c": 13.606}, "sites": [["Y", "4a", 0, 0, 0], ["Y", "4c", 0, 0.4391, 0.25], ["Y", "8f", 0, 0.2704, 0.6233], ["Sn", "4c", 0, 0.1072, 0.25], ["Se", "8f", 0, 0.3647, 0.0592]], "relaxed_in": "r²SCAN+rVV10", "starting_structure": "a calculated one from the Alexandria database"}, "values": {"sites": {"Sn": {"isomer_shift_mm_per_s": 1.79, "quadrupole_splitting_mm_per_s": 1.14, "Vzz_1e21_V_per_m2": -12.6, "asymmetry": 0.77, "Vzz_axis": "along a", "contact_hyperfine_field_T": null}}}, "ground_state": {"method": "r²SCAN+rVV10", "program": "dft", "energy_above_hull_meV_per_atom": 35, "magnetic_order": "ferromagnetic", "kind_of_order_is_decided_in_this_method": false}, "notes_on_the_results": {"notes": ["At Sn the calculation gives a contact hyperfine field of −1.6 T, counted as positive along the crystal's net spin moment.", "By Löwdin's projections, Sn's valence shell holds 1.37 s and 3.38 p electrons, of which the p orbital along the axis of Vzz holds 1.15 electrons, and the two across it 1.12 each on average. These counts move charge from anions to cations, so they compare only between sites with like neighbours, and to about 0.03 electron. In our tests an imbalance of under 0.2 electron followed the gradient poorly. In a few test crystals an s electron was worth about +3.6 mm/s of shift, and a p electron −0.4.", "The remaining notes are on the crystal's structure and ground state.", "The magnetic order is undecided, since the lowest states are too close to rank with confidence. DFT often gives a metal weak moments that the real one lacks, so this one's may not be real."]}, "run_times": {"this_property": ["r²SCAN+rVV10 single point with electric field gradients, 2 runs (14 atoms, spin-polarised): 61 s (240 k-points) and 1.8 min (576 k-points) on 16 vCPUs (AMD EPYC).", "r²SCAN+rVV10 single point (14 atoms, 240 k-points, spin-polarised): 73 s on 16 vCPUs (AMD EPYC).", "Together these used 65 vCPU-minutes."]}}